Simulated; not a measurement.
{"formula": "Cs2PuI4Br2", "space_group": "C2/m", "property": "electric field gradients and quadrupole couplings", "method": {"name": "r²SCAN+U (U = 1 eV on Pu)", "program": "dft", "known_error": "In our tests on 74 crystals, none a known magnet or with a U, 83 quadrupole couplings lay typically 10% from the measured ones, but small ones can be far off, and in four salts with nearly degenerate d orbitals Fe's Mössbauer splittings were mostly 1.6 to 3 times too large."}, "notes": ["The gradients are for atoms at rest. Vzz is the tensor's principal value of largest size. A coupling is the size of eQVzz/h, for the isotope's tabulated quadrupole moment Q (Stone, IAEA, INDC(NDS)-0833, 2021).", "Spin–orbit coupling is left out, which can move the gradients at and beside Pu and I. In our tests it moved some heavy elements' by next to nothing, and Bi's in Bi₂Se₃ by over half.", "The gradients are those of the magnetic state, whose order, uneven filling of the orbitals or slight distortion can give a site a gradient or an asymmetry that the structure's symmetry forbids. Where it makes a site's atoms differ, the largest is given. An NQR line leaves out the hyperfine field of that order, which would split it.", "The remaining notes are on the crystal's structure and ground state.", "r²SCAN+U can choose the wrong magnetic order, or give one to a crystal that really has none."], "caution": "The crystal's structure or ground state is in some doubt; see the notes after the results.", "structure": {"cell": {"a": 13.916, "b": 8.315, "c": 7.032, "beta": 96.86}, "sites": [["Cs", "4i", 0.3401, 0, 0.7182], ["Pu", "2a", 0, 0, 0], ["I", "8j", 0.0979, 0.2531, 0.7846], ["Br", "4i", 0.1526, 0, 0.2866]], "relaxed_in": "r²SCAN+U (U = 1 eV on Pu)", "starting_structure": "a calculated one from the Alexandria database"}, "values": {"sites": {"Cs": {"Vzz_1e21_V_per_m2": -1.35, "asymmetry": 0.28, "isotope": "133Cs", "quadrupole_coupling_size_MHz": 0.112, "highest_NQR_line_MHz": 0.024}, "Pu": {"Vzz_1e21_V_per_m2": null}, "I": {"Vzz_1e21_V_per_m2": 19.9, "asymmetry": 0.24, "isotope": "127I", "quadrupole_coupling_size_MHz": 331, "highest_NQR_line_MHz": 98.1}, "Br": {"Vzz_1e21_V_per_m2": 10.2, "asymmetry": 0.23, "Vzz_axis": "towards a neighbouring Pu", "isotope": "79Br", "quadrupole_coupling_size_MHz": 75.8, "highest_NQR_line_MHz": 38.2}}}, "ground_state": {"method": "r²SCAN+U", "program": "dft", "energy_above_hull_meV_per_atom": 37, "magnetic_order": "antiferromagnetic"}, "notes_on_the_results": {"notes": ["In 10²¹ V/m², Vzz comes out as −22.6 (asymmetry 0.73) at Pu. That isn't given as a value, since the f shell may be partly filled, and this calculation can't be relied on for which of its orbitals are filled.", "By Löwdin's projections, Br's p orbital along the axis of Vzz holds 1.70 electrons, and the two across it 1.81 each on average. These counts move charge from anions to cations, so they compare only between sites with like neighbours, and to about 0.03 electron. In our tests an imbalance of under 0.2 electron followed the gradient poorly.", "The remaining notes are on the crystal's structure and ground state.", "The ground state's moments on plutonium are the spins alone, without the orbital moments that spin–orbit coupling brings. The real moments on plutonium, and their order, may be quite different, or they may vanish.", "The electrons with a U may settle in several states, and this is the lowest that a search found in this cell."]}, "run_times": {"this_property": ["r²SCAN+U single point with electric field gradients (18 atoms, 72 k-points, spin-polarised): 2.1 min on 16 vCPUs (AMD EPYC).", "r²SCAN+U single point (18 atoms, 72 k-points, spin-polarised): 3.9 min on 16 vCPUs (Intel Xeon).", "Together these used 97 vCPU-minutes."]}}